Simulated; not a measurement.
{"title": "C (second layer) + Ge (top layer) → C (top layer) + Ge (second layer), on Si(001)-2×1, with its top layer of Ge", "sort": "direct exchange between the top two layers", "process": "epitaxy on Si from the vapour, or its doping, pretreatment or contamination", "equation": "C (second layer) + Ge (top layer) → C (top layer) + Ge (second layer)", "surface": "Si(001)-2×1, with its top layer of Ge: rows of dimers, eight to a cell. It is clean.", "series": [{"series": "direct exchange between the top two layers, as the dopant changes (crystal: Si; face: (001)-2×1; cover: none; top layers: with its top layer of Ge)", "what_changes": "the dopant", "here": "C"}, {"series": "direct exchange between the top two layers, as the top layers change (dopant: C; crystal: Si; face: (001)-2×1; cover: none)", "what_changes": "the top layers", "here": "with its top layer of Ge"}], "method": {"slab": "The slab has 7 atomic layers, and was built at the bulk's r²SCAN+rVV10 lattice constants. Its lowest two layers are held, as is the underside's ending of H. The top's reconstruction and cover were chosen, and weren't tested against others. For this record DFT relaxed all but the 64 held atoms of the slab's 144 (Ge₁₆Si₉₅CH₃₂), in a periodic cell of 15.37 by 15.37 Å at 90° (2.36 nm²) that is 22.5 Å high.", "dft": "Plane-wave PAW DFT in our DFT code, with a cutoff of 510 eV (around which the plane waves fade out), the single k-point (0.25, 0.25), Gaussian smearing of 0.02 eV and a dipole correction. Structures were converged on r²SCAN+rVV10's own forces, to 0.03 eV/Å unless a doubt says otherwise, by our optimiser, in which a learned potential only chooses the next point. Each energy is then a single point with a search for lower electronic states, magnetic ones included. The values in HSE06-D3(BJ), rev-vdW-DF2 and RPBE are such single points on r²SCAN+rVV10's structures, and not those methods' own minima or saddles. RPBE has no dispersion term, so can put a state that dispersion binds, as it does a large adsorbed molecule, far too high.", "search": "Paths were searched with the potential PET-MAD (PET-MAD-S 1.6, learned from r²SCAN without spin), with D3(BJ) added. It relaxed 32 chains of images to 2 given ends, and found 32 paths, repeats included. 6 of the lowest paths were then tried in DFT. The record gives one that runs downhill from the gas if there is one, and otherwise the lowest, preferring those without side reactions. Each saddle has a negative curvature in DFT, and was followed down on both sides. A lower path, or another reaction altogether, may exist.", "zero_point_terms": "They are harmonic, from the vibrations of 7 atoms at and around the reacting bonds, with all the others held. Each is for r²SCAN+rVV10's own states, and needn't suit a method whose value is between others.", "warnings": "The optimiser's points go through the program's interface for dynamics, which can warn of a trajectory's energy whenever the search jumps to an unrelated structure. A real change of electronic state at a given structure shows against its single point, and is then listed as a doubt."}, "known_errors": ["This sort of step hasn't been checked against measurements. Where 17 of our saddles' energies from the gas were set against experiments, mostly for small molecules on silicon and metals, r²SCAN+rVV10 was off by 0.38 eV on average (70% of their mean size), and too low in 16. On the same structures the error was 0.30 eV (55%) in rev-vdW-DF2, 0.28 eV (51%) in RPBE.", "In 94 random steps of this kind, a second search with two to four times the tries found a path more than 0.1 eV lower, or one with no barrier, in 6, where barriers averaged 1.0 eV. Six slower ones hadn't ended, and neither search can find a mechanism that wasn't among its routes.", "On our structures, mostly of non-metals, VASP's single points repeated 133 of r²SCAN+rVV10's barriers to 0.008 eV on average (1% of their mean size), and 159 reaction energies to 0.012 eV (1%). A finer k-mesh moved such values by under 0.01 eV on average (under 1%), and by 0.17 eV at most.", "Energies are electronic ones, extrapolated to no smearing, with no zero-point, thermal or entropy terms and no spin–orbit coupling. They hold for this slab and coverage, and the slab's size wasn't varied for this case."], "reacting_bonds": {"site_and_mechanism": "the two bonded atoms swap places directly, with no adatom or vacancy to help"}, "outcome": "Two saddles were found on the path.", "values": [{"quantity": "barrier", "definition": "The energy of saddle 2 less that of the surface before the step. It's the path's largest rise from a minimum to a later saddle.", "eV": {"r²SCAN+rVV10": 2.48, "HSE06-D3(BJ)": 2.59, "rev-vdW-DF2": 2.17, "RPBE": 2.23}, "agreement": "The slab's 3 methods with dispersion span 0.42 eV, or 17% of r²SCAN+rVV10's value.", "zero_point_term_to_add_eV": {"r²SCAN+rVV10": -0.05}}, {"quantity": "reverse barrier", "definition": "The energy of saddle 2 less that of the path's end. It's the largest such rise on the way back from the path's end.", "eV": {"r²SCAN+rVV10": 2.36, "HSE06-D3(BJ)": 2.46, "rev-vdW-DF2": 1.86, "RPBE": 1.94}, "agreement": "The slab's 3 methods with dispersion span 0.60 eV, or 25% of r²SCAN+rVV10's value.", "zero_point_term_to_add_eV": {"r²SCAN+rVV10": -0.07}}, {"quantity": "reaction energy", "definition": "The energy of the path's end less that of the surface before the step. It's negative where the step releases energy. The product is the minimum in which this path ends, and may not be the lowest.", "eV": {"r²SCAN+rVV10": 0.13, "HSE06-D3(BJ)": 0.13, "rev-vdW-DF2": 0.31, "RPBE": 0.29}, "agreement": "The slab's 3 methods with dispersion agree on the sign, and span 0.18 eV, or 138% of r²SCAN+rVV10's value. RPBE, without dispersion, has the same sign as r²SCAN+rVV10.", "zero_point_term_to_add_eV": {"r²SCAN+rVV10": 0.02}}], "rate_constants": {"about": "log₁₀ of rates in s⁻¹ over one saddle at one site, by harmonic transition-state theory. Each takes its method's energies, and r²SCAN+rVV10's quantum vibrations of the atoms that the zero-point terms cover, with those under 50 cm⁻¹ raised to that. The spread is that of the methods with dispersion. It isn't the whole error, since tunnelling, other paths, anharmonic motion and the other atoms' entropy are left out. None is given where a barrier is too low for the theory, or from a molecule that the method binds by under 3kT. They haven't been checked against measurements, and aren't rates of growth or etching.", "tables": [{"of": "From the surface before the step over saddle 2.", "rates": [{"celsius": 400, "log10_per_second": {"r²SCAN+rVV10": -4.7, "HSE06-D3(BJ)": -5.5, "rev-vdW-DF2": -2.4, "RPBE": -2.8}, "spread_in_decades": 3.1}, {"celsius": 600, "log10_per_second": {"r²SCAN+rVV10": -0.5, "HSE06-D3(BJ)": -1.0, "rev-vdW-DF2": 1.3, "RPBE": 1.0}, "spread_in_decades": 2.3}, {"celsius": 800, "log10_per_second": {"r²SCAN+rVV10": 2.2, "HSE06-D3(BJ)": 1.7, "rev-vdW-DF2": 3.7, "RPBE": 3.4}, "spread_in_decades": 2.0}, {"celsius": 1000, "log10_per_second": {"r²SCAN+rVV10": 4.0, "HSE06-D3(BJ)": 3.6, "rev-vdW-DF2": 5.3, "RPBE": 5.0}, "spread_in_decades": 1.7}]}, {"of": "Backwards from the path's end over saddle 2.", "rates": [{"celsius": 400, "log10_per_second": {"r²SCAN+rVV10": -3.4, "HSE06-D3(BJ)": -4.1, "rev-vdW-DF2": 0.3, "RPBE": -0.3}, "spread_in_decades": 4.4}, {"celsius": 600, "log10_per_second": {"r²SCAN+rVV10": 0.6, "HSE06-D3(BJ)": 0.1, "rev-vdW-DF2": 3.5, "RPBE": 3.0}, "spread_in_decades": 3.4}, {"celsius": 800, "log10_per_second": {"r²SCAN+rVV10": 3.2, "HSE06-D3(BJ)": 2.7, "rev-vdW-DF2": 5.5, "RPBE": 5.1}, "spread_in_decades": 2.8}, {"celsius": 1000, "log10_per_second": {"r²SCAN+rVV10": 4.9, "HSE06-D3(BJ)": 4.5, "rev-vdW-DF2": 6.8, "RPBE": 6.5}, "spread_in_decades": 2.3}]}]}, "notes": ["HSE06-D3(BJ)'s values are less sure, since the program warned of saddle 1 and saddle 2 (dispersion reference change)."], "states": {"about": "All of these are r²SCAN+rVV10's, unless a key names another method. An atom's number is its place in the cell, and a bonded neighbour is any atom within about 1.3 times the sum of the covalent radii, which at a saddle can be a mere contact. Energies count from the surface before the step, with any arriving gas far away. An imaginary wavenumber is from DFT's curvature along a direction that the optimiser's model gave, so its size is a lower limit. Bader's charges are left out where their basins were doubtful, and on a slab with covalent bonds between like atoms, where their signs can mislead. Löwdin's are on another scale, and are too positive by the electrons that their orbitals miss, as their mean shows. A slab's gap and edges are those of the whole thin slab at its k-points, surface states and underside included, so they aren't the material's own. Those points omit Γ, so they can overstate even the slab's gap, and serve only to compare states. The dipole is the whole cell's, and is positive where its positive end is on top.", "in_order": [{"state": "the surface before the step", "is": "a minimum", "energy_eV": 0.0, "bonded_neighbours_Å": {"C23": "Si39 1.94, Si38 1.95, Ge11 2.01, Ge7 2.19", "Ge7": "C23 2.19, Si19 2.50, Ge8 2.58"}, "loewdin_charges_e": {"C23": -0.76, "Ge7": 0.02, "mean of all atoms": 0.04}, "gap_eV": {"r²SCAN+rVV10": 0.84, "HSE06-D3(BJ)": 1.22}, "band_edges_from_the_vacuum_eV": {"r²SCAN+rVV10": {"highest_filled": -5.33, "lowest_empty": -4.48}, "HSE06-D3(BJ)": {"highest_filled": -5.45, "lowest_empty": -4.23}}, "dipole_e_Å": -0.06}, {"state": "the path's start", "is": "a minimum", "energy_eV": 0.0}, {"state": "saddle 1", "is": "a saddle", "energy_eV": 2.12, "imaginary_wavenumber_per_cm": 130, "bonded_neighbours_Å": {"C23": "Si39 1.90, Si38 1.90, Ge7 2.03", "Ge7": "C23 2.03, Ge11 2.62, Ge8 2.73"}, "loewdin_charges_e": {"C23": -0.7, "Ge7": 0.17, "mean of all atoms": 0.04}, "gap_eV": {"r²SCAN+rVV10": 0.59, "HSE06-D3(BJ)": 0.86}, "dipole_e_Å": -0.09, "other_bonds_since_the_reactants": "Ge7–Ge11 formed, and Ge7–Si19 and Ge11–C23 parted"}, {"state": "intermediate 1", "is": "a minimum", "energy_eV": 1.79, "other_bonds_since_the_reactants": "Ge7–Ge11 and Si19–C23 formed, and Ge7–Si19 and Ge11–C23 parted"}, {"state": "saddle 2", "is": "a saddle", "energy_eV": 2.48, "imaginary_wavenumber_per_cm": 221, "bonded_neighbours_Å": {"C23": "Si39 1.92, Si19 1.98, Ge7 1.97", "Ge7": "C23 1.97, Ge11 2.53, Si38 2.63"}, "loewdin_charges_e": {"C23": -0.68, "Ge7": 0.19, "mean of all atoms": 0.04}, "gap_eV": {"r²SCAN+rVV10": 0.53, "HSE06-D3(BJ)": 0.86}, "dipole_e_Å": -0.09, "other_bonds_since_the_reactants": "Ge7–Ge11, Ge7–Si38 and Si19–C23 formed, and Ge7–Ge8, Ge7–Si19, Ge11–C23 and C23–Si38 parted"}, {"state": "the path's end", "is": "a minimum", "energy_eV": 0.13, "bonded_neighbours_Å": {"C23": "Si19 1.85, Ge8 1.89, Ge7 1.95", "Ge7": "C23 1.95, Si38 2.43, Si39 2.45, Ge11 2.46"}, "loewdin_charges_e": {"C23": -0.75, "Ge7": 0.24, "mean of all atoms": 0.04}, "gap_eV": {"r²SCAN+rVV10": 0.73, "HSE06-D3(BJ)": 1.1}, "dipole_e_Å": -0.03, "other_bonds_since_the_reactants": "Ge7–Ge11, Ge7–Si38, Ge7–Si39, Ge8–C23 and Si19–C23 formed, and Ge7–Ge8, Ge7–Si19, Ge11–C23, C23–Si38 and C23–Si39 parted"}]}, "structures": {"about": "Positions in Å of the reacting groups and the atoms that hold them, with the vacuum along +z. The slab is periodic in its plane, so two bonded atoms may be printed a cell apart. The minima and saddles are r²SCAN+rVV10's.", "the path's start": "Ge7 8.04 4.33 14.99; Ge8 10.54 3.86 14.55; Ge11 8.45 7.55 14.32; Si19 7.71 2.19 13.75; C23 7.84 5.85 13.43; Si38 6.09 5.81 12.56; Si39 9.42 5.70 12.32", "saddle 1": "Ge7 7.94 5.10 15.30; Ge8 10.40 4.11 14.66; Ge11 8.66 7.61 15.00; Si19 7.72 2.45 13.53; C23 7.65 5.17 13.28; Si38 5.98 5.64 12.52; Si39 9.32 5.50 12.43", "saddle 2": "Ge7 7.05 5.76 14.86; Ge8 10.44 3.84 14.73; Ge11 8.49 7.82 14.62; Si19 7.83 2.74 13.48; C23 7.89 4.72 13.41; Si38 5.87 5.71 12.50; Si39 9.39 5.42 12.43", "the path's end": "Ge7 7.79 5.52 13.79; Ge8 10.42 3.84 14.48; Ge11 8.65 7.62 14.73; Si19 7.84 2.20 13.78; C23 8.53 3.81 14.36; Si38 5.73 5.73 12.51; Si39 9.64 5.83 12.22"}, "run_times": ["r²SCAN+rVV10 relaxation in our DFT code, with the learned potential PET-MAD choosing the steps, 6 runs (144 atoms): 48 to 224 s each on 16 vCPUs (AMD EPYC).", "r²SCAN+rVV10 single point in our DFT code, with a search for lower electronic states, 18 runs (144 atoms): 91 to 345 s each on 16 vCPUs (AMD EPYC).", "search for the step's paths with the learned potential PET-MAD and D3(BJ) (144 atoms): 3,920 s on 16 vCPUs (AMD EPYC).", "r²SCAN+rVV10 search for saddles and their ends in our DFT code, with the learned potential PET-MAD choosing the steps, 2 runs (144 atoms): 3,335 to 7,566 s each on 16 vCPUs (AMD EPYC).", "rev-vdW-DF2 single point in our DFT code, with a search for lower electronic states (144 atoms): 85 s on 16 vCPUs (AMD EPYC).", "RPBE single point in our DFT code, with a search for lower electronic states (144 atoms): 73 s on 16 vCPUs (AMD EPYC).", "HSE06-D3(BJ) single point in our DFT code, with a search for lower electronic states (144 atoms): 21 s on one H200.", "rev-vdW-DF2 single points on 3 structures in our DFT code, with a search for lower electronic states (144 atoms): 267 s on 16 vCPUs (AMD EPYC).", "RPBE single points on 3 structures in our DFT code, with a search for lower electronic states (144 atoms): 218 s on 16 vCPUs (AMD EPYC).", "HSE06-D3(BJ) single points on 3 structures in our DFT code, with a search for lower electronic states (144 atoms): 60 s on one H200.", "r²SCAN+rVV10 force constants by finite differences in our DFT code, 4 runs (144 atoms): 442 to 576 s each on 16 vCPUs (AMD EPYC)."]}